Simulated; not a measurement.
{"material": "amorphous Hf₇₅Lu₂₅ oxide", "family": "amorphous high-κ oxides", "design": {"base": "Hf", "second": "Lu", "second_percent": 25, "third": null, "third_percent": 0, "fourth": null, "fourth_percent": 0, "nitrogen": 0}, "nominal_atomic_percent": {"Hf": 26.09, "Lu": 8.7, "O": 65.22}, "method": "One cell of this glass, which learned potentials quenched from the melt and DFT then relaxed. One cell's values scatter about the glass's. Springs kept the hot anions from pairing. So fast a quench leaves more disorder than a real glass has, and the composition may really crystallise or unmix. VASP then calculated the cells in r²SCAN+rVV10 at one k-point, without spin. A cell counts as relaxed if no force is over 0.15 eV/Å. A learned potential proposes how the ions follow a strain or a field, and directions in which it slides are pinned. That can leave one cell's modulus a fifth too high. The moduli are Voigt's averages, an upper bound. Neighbours are counted within 1.32 times the cation's usual distance to its three nearest anions, and their means are over the cations. The mean bond length averages each kind of bond's median. The formation energy is from the elements' crystals and molecules, whose runs had their own cutoff and k-meshes, with no correction. The electrons' responses are plain r²SCAN's. The spectrum is of independent electrons on a finer mesh, with the empty bands raised by HSE06's shift. Tauc's line is fitted where α is 30,000 to 200,000 per cm, and no gap is given where it ends well below the cells' lowest transitions. The index is at 633 nm, from ε∞ in a finite field, with that spectrum's dispersion.", "check_against_measurements": {"summary": "Against measurements on dense films and bulk glasses of oxides and oxynitrides, this method's mean error, and its root-mean-square error in a change, were: density 1% low and 5% (45 cases); Young's modulus 18% low and 21% (29 cases); index 1% high and 3% (34 cases); dielectric constant κ 3% low and 37% (76 cases); Tauc gap 13% low and 23% (31 cases, and 1 with no value). Over amorphous materials of all sorts, they were 1% high and 2% for 50 bond lengths, and 1% high and 13% for 53 coordination numbers. No formation energy or thermal conductivity was compared.", "properties": {"density": {"bar": "met", "least_change_taken_as_resolved": "12%"}, "Young's modulus": {"bar": "missed, with an error in a change of 21% (23% among films), against a bar of 11% and 64% for predicting no change", "least_change_taken_as_resolved": "26%"}, "refractive index": {"bar": "missed, with an error in a change of 4.1% among films, against a bar of 3.5% and 19% for predicting no change", "least_change_taken_as_resolved": "7%"}, "dielectric constant κ": {"bar": "missed, with an error in a change of 37% (45% among films), against a bar of 15% and 90% for predicting no change", "least_change_taken_as_resolved": "57%"}, "Tauc gap": {"bar": "missed, with an error in a change of 23%, against a bar of 9% and 39% for predicting no change", "least_change_taken_as_resolved": "26%"}, "mean bond length": {"bar": "missed, with an error in a change of 2.7% among films, against a bar of 2% and 22% for predicting no change", "least_change_taken_as_resolved": "4%"}, "mean coordination number": {"bar": "missed, with an error in a change of 13% (15% among films), against a bar of 10% and 69% for predicting no change", "least_change_taken_as_resolved": "17%"}}}, "atoms_in_the_cell": {"Hf": 26, "Lu": 10, "O": 67}, "density_g_per_cm3": 9.33, "youngs_modulus_gpa": 126.671, "mean_coordination": 6.139, "mean_bond_length_angstrom": 2.136, "formation_energy_ev_per_atom": -3.733, "bulk_modulus_gpa": 105.718, "shear_modulus_gpa": 48.708, "failures": [], "structure_from_the_learned_potential": {"cubic_cell_side_angstrom": 11.022, "positions_angstrom": {"Hf": [[2.323, 6.247, 7.96], [2.171, 8.661, 2.125], [10.705, 0.71, 3.709], [7.853, 10.398, 4.573], [6.375, 5.642, 9.166], [2.189, 8.776, 9.968], [7.907, 3.748, 6.774], [2.875, 9.907, 5.145], [10.44, 4.513, 4.157], [8.113, 0.264, 0.749], [9.951, 9.183, 9.24], [0.325, 7.657, 5.863], [6.383, 5.347, 3.684], [4.563, 7.004, 5.869], [2.156, 1.038, 9.023], [4.061, 3.685, 7.992], [9.488, 1.791, 9.013], [0.516, 3.187, 0.778], [1.195, 3.126, 6.357], [0.131, 10.87, 6.732], [0.557, 10.825, 0.738], [4.349, 9.983, 7.871], [7.221, 10.979, 7.966], [3.875, 6.346, 0.119], [8.864, 7.233, 3.573], [7.605, 7.673, 6.842]], "Lu": [[8.189, 3.87, 0.199], [7.55, 7.618, 0.656], [2.938, 4.826, 3.06], [0.172, 6.492, 0.692], [3.0, 1.464, 2.321], [7.746, 2.381, 3.292], [5.288, 3.195, 1.095], [4.843, 10.336, 0.193], [9.937, 5.549, 8.816], [4.909, 1.885, 5.137]], "O": [[2.574, 10.526, 1.242], [3.357, 10.499, 9.635], [5.723, 6.977, 10.623], [5.836, 10.07, 9.176], [0.845, 8.651, 0.53], [0.507, 10.03, 2.689], [6.858, 9.774, 0.782], [3.594, 8.415, 0.463], [10.9, 6.604, 4.139], [9.632, 10.958, 5.32], [9.531, 10.947, 8.051], [8.831, 3.636, 8.879], [0.037, 8.956, 7.524], [5.796, 7.115, 7.646], [7.22, 1.967, 1.2], [8.139, 8.72, 8.584], [0.841, 10.298, 9.609], [6.076, 4.019, 7.711], [4.47, 5.797, 4.236], [5.419, 0.562, 7.086], [2.0, 6.682, 10.039], [4.511, 5.195, 1.554], [6.775, 3.524, 5.048], [10.324, 7.368, 9.857], [0.662, 1.477, 2.093], [7.222, 9.688, 6.34], [10.156, 3.864, 6.232], [3.284, 8.633, 3.711], [4.584, 1.195, 0.995], [4.478, 9.097, 6.058], [9.715, 10.22, 0.047], [7.029, 6.759, 2.482], [1.407, 4.151, 4.638], [2.396, 3.435, 1.414], [9.795, 2.596, 3.796], [10.837, 4.532, 2.134], [1.25, 1.532, 10.694], [8.871, 0.418, 2.726], [9.245, 7.87, 5.61], [3.254, 8.173, 8.377], [0.884, 9.585, 5.229], [3.473, 0.499, 4.224], [4.342, 2.985, 3.29], [1.889, 4.186, 7.991], [2.158, 6.603, 1.813], [6.58, 0.831, 4.218], [2.437, 10.818, 7.172], [8.109, 5.884, 10.331], [7.955, 8.975, 3.344], [4.139, 5.278, 9.397], [9.494, 7.263, 1.678], [6.282, 3.985, 10.408], [3.671, 2.218, 9.248], [7.843, 0.819, 9.766], [8.028, 1.814, 7.277], [0.823, 1.321, 5.325], [7.038, 4.111, 2.203], [9.725, 2.149, 0.035], [0.369, 6.309, 7.387], [3.826, 5.453, 6.858], [8.533, 5.284, 4.18], [0.435, 1.674, 7.936], [10.911, 4.636, 10.536], [2.361, 7.359, 6.054], [8.11, 5.769, 7.559], [3.276, 2.678, 6.389], [6.58, 6.905, 5.189]]}}, "structure_relaxed_by_dft": {"cubic_cell_side_angstrom": 10.992, "positions_angstrom": {"Hf": [[2.313, 6.217, 7.948], [2.154, 8.661, 2.117], [10.683, 0.709, 3.707], [7.83, 10.372, 4.53], [6.353, 5.676, 9.137], [2.14, 8.741, 9.927], [7.876, 3.758, 6.746], [2.86, 9.882, 5.135], [10.426, 4.504, 4.166], [8.1, 0.283, 0.743], [9.91, 9.155, 9.217], [0.322, 7.636, 5.848], [6.296, 5.321, 3.638], [4.523, 6.978, 5.841], [2.19, 1.036, 8.976], [4.07, 3.677, 8.028], [9.471, 1.778, 8.966], [0.558, 3.161, 0.763], [1.202, 3.11, 6.375], [0.126, 10.829, 6.716], [0.542, 10.82, 0.714], [4.344, 9.903, 7.844], [7.187, 10.974, 7.931], [3.863, 6.335, 0.143], [8.803, 7.186, 3.593], [7.561, 7.671, 6.81]], "Lu": [[8.209, 3.883, 0.175], [7.547, 7.635, 0.675], [2.874, 4.812, 3.039], [0.187, 6.449, 0.708], [3.003, 1.447, 2.32], [7.729, 2.401, 3.285], [5.262, 3.183, 1.043], [4.828, 10.262, 0.188], [9.899, 5.535, 8.775], [4.898, 1.904, 5.141]], "O": [[2.559, 10.505, 1.21], [3.34, 10.449, 9.592], [5.698, 6.988, 10.612], [5.832, 10.016, 9.142], [0.824, 8.639, 0.534], [0.522, 10.027, 2.682], [6.846, 9.767, 0.785], [3.557, 8.39, 0.452], [10.859, 6.578, 4.139], [9.601, 10.923, 5.299], [9.489, 10.904, 8.013], [8.794, 3.619, 8.839], [0.057, 8.919, 7.519], [5.751, 7.136, 7.624], [7.229, 2.004, 1.158], [8.111, 8.663, 8.562], [0.821, 10.292, 9.575], [6.057, 4.029, 7.679], [4.398, 5.788, 4.219], [5.375, 0.563, 7.078], [1.98, 6.644, 10.026], [4.542, 5.212, 1.589], [6.718, 3.511, 5.029], [10.336, 7.352, 9.822], [0.672, 1.498, 2.081], [7.198, 9.678, 6.313], [10.126, 3.861, 6.234], [3.286, 8.623, 3.686], [4.624, 1.147, 1.036], [4.474, 9.065, 6.017], [9.676, 10.165, 0.054], [6.982, 6.753, 2.488], [1.419, 4.14, 4.669], [2.468, 3.421, 1.32], [9.79, 2.597, 3.775], [10.971, 4.521, 2.173], [1.286, 1.531, 10.65], [8.851, 0.419, 2.72], [9.212, 7.856, 5.597], [3.225, 8.128, 8.349], [0.865, 9.553, 5.208], [3.463, 0.509, 4.232], [4.321, 3.002, 3.286], [1.879, 4.162, 8.029], [2.166, 6.592, 1.802], [6.553, 0.836, 4.201], [2.435, 10.763, 7.145], [8.089, 5.915, 10.273], [7.936, 8.945, 3.299], [4.121, 5.28, 9.386], [9.463, 7.186, 1.701], [6.28, 4.001, 10.339], [3.695, 2.218, 9.3], [7.832, 0.805, 9.73], [8.009, 1.815, 7.241], [0.824, 1.316, 5.323], [7.019, 4.122, 2.166], [9.733, 2.08, 0.029], [0.369, 6.276, 7.349], [3.81, 5.419, 6.846], [8.496, 5.221, 4.16], [0.433, 1.663, 7.92], [10.771, 4.593, 10.544], [2.356, 7.347, 6.033], [8.069, 5.77, 7.53], [3.254, 2.633, 6.459], [6.556, 6.854, 5.162]]}}, "run_times": ["melt and quench on the learned potential PET-MAD-S 1.6 (with VASP's single points, to correct its pressure), 6 runs (98 to 103 atoms): 3,678 to 25,086 s each on 4 vCPUs (AMD EPYC, Intel Xeon).", "r²SCAN+rVV10 relaxation in VASP, 6 runs (98 to 103 atoms): 1,223 to 3,238 s each on 16 vCPUs (AMD EPYC).", "r²SCAN response to a field in VASP, 4 runs (98 to 103 atoms): 2,653 to 4,739 s each on 16 vCPUs (AMD EPYC).", "r²SCAN+rVV10 force constants in VASP, 4 runs (98 to 103 atoms): 686 to 1,700 s each on 16 vCPUs (AMD EPYC, Intel Xeon).", "r²SCAN+rVV10 elastic constants in VASP, 6 runs (98 to 103 atoms): 1,211 to 3,989 s each on 16 vCPUs (AMD EPYC, Intel Xeon).", "HSE06 levels in VASP, 4 runs (98 to 103 atoms): 312 to 524 s each on 16 vCPUs (AMD EPYC, Intel Xeon).", "r²SCAN optical spectrum in VASP, 4 runs (98 to 103 atoms): 653 to 1,371 s each on 16 vCPUs (AMD EPYC, Intel Xeon)."]}